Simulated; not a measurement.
{"formula": "Sc6SiS5", "space_group": "C2/m", "property": "plasma frequency and Fermi velocity", "method": {"name": "r²SCAN", "program": "The DFT code and BoltzTraP2 26.3.1", "known_error": "In our tests on 28 metals, its plasma frequencies missed the measured ones by 13% in the median and were mostly too high, most of all in the magnets Fe and FeSn, at 1.7 and 2.6 times the measured."}, "notes": ["BoltzTraP2 interpolated the bands from 1957 irreducible k-points. The sums over the Fermi surface are at 300 K, without spin–orbit coupling. The plasma frequency is Drude's, unscreened. All electrons are taken to have one mean free path λ, which isn't calculated. Correlations that make electrons heavier are left out."], "values": {"plasma_frequency_eV": 4.45, "rms_fermi_velocity_1e5_m_per_s": 5.58, "resistivity_times_mean_free_path_1e-16_ohm_m2": 14.8, "lowest_plasma_frequency_eV": 4.15, "highest_plasma_frequency_eV": 4.76, "resistivity_times_mean_free_path_along_best_axis_1e-16_ohm_m2": 13.4, "resistivity_times_mean_free_path_along_worst_axis_1e-16_ohm_m2": 16.7}, "structure": {"cell": {"a": 6.442, "b": 11.165, "c": 6.446, "beta": 109.47}, "sites": [["Sc", "4i", 0.2467, 0, 0.7549], ["Sc", "8j", 0.2464, 0.1638, 0.247], ["Si", "2a", 0, 0, 0], ["S", "2d", 0, 0.5, 0.5], ["S", "4g", 0, 0.3332, 0], ["S", "4h", 0, 0.1681, 0.5]], "relaxed_in": "r²SCAN", "starting_structure": "a calculated one from the Alexandria database"}, "ground_state": {"method": "r²SCAN", "program": "dft", "energy_above_hull_meV_per_atom": 3, "magnetic_order": "none"}, "notes_on_the_results": {"notes": ["The plasma frequency is 4.76 eV at 6° from [101], 4.43 along b and 4.15 at 6° from [10−1], with a root mean square of 4.45. On their own k-mesh, these sums have 0.44 states per eV and atom at the Fermi level.", "The resistivity times λ is 13.4 × 10⁻¹⁶ Ω m² at 7° from [101], 14.8 along b and 16.7 at 7° from [10−1], with a harmonic mean of 14.8."]}, "run_times": {"this_property": ["r²SCAN single point with band energies, 7 runs (12 atoms, 6×6×6 k-mesh): from 14 s (bands at 100 k-points) to 42 s (bands at 1,957 k-points) on 16 vCPUs (AMD EPYC), summing to 2.5 min.", "BoltzTraP2, band interpolation and Boltzmann transport, 4 runs (12 atoms, 6 bands): from 5 s (100 irreducible k-points) to 17 s (1,957 irreducible k-points) on 4 vCPUs, summing to 33 s.", "Together these used 42 vCPU-minutes."]}}